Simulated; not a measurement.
{"formula": "Mg6HgCd2", "space_group": "P-62m", "property": "optical response and colour of a metal", "method": {"name": "r²SCAN", "program": "dft", "known_error": "In our tests on 21 metals, its reflectance near 633 nm missed the measured one by 4 percentage points in the median, but by 19 to 28 in copper, TiN and AuAl₂, and in an earlier test by 38 in VN."}, "notes": ["The spectrum is that of independent particles, without local fields or spin–orbit coupling. The free electrons' damping isn't calculated, but taken as 0.1 eV. The transitions between bands are smeared by 0.1 eV, and their lifetimes, which would smooth peaks and dips, are left out.", "A reflectance is a flat surface's at normal incidence, and the colour is that of its mirror reflection in daylight. They and ε are means over polarisations. The film is free-standing and has that mean ε, and the sunlight is AM1.5G. The sphere is far smaller than the wavelength, and a value for a range is a mean over photon energy.", "The lowest plasmon is taken as the first energy at which ε₁ rises through zero with an ε₂ under 2, or under 5 if that zero is sharp. The strongest peak of energy loss can lie far higher. Over 8 eV ε₁ often grazes zero, so the plasmon can be many eV wide, and another zero could have counted. Its energy hasn't been tested against measurement."], "structure": {"cell": {"a": 8.171, "c": 3.322}, "sites": [["Mg", "3f", 0.3717, 0, 0], ["Mg", "3g", 0.7139, 0, 0.5], ["Hg", "1a", 0, 0, 0], ["Cd", "2d", "1/3", "2/3", 0.5]], "relaxed_in": "r²SCAN", "starting_structure": "a calculated one from the Alexandria database"}, "values": {"unscreened_plasma_energy_of_free_electrons_eV": 5.51, "least_unscreened_plasma_energy_over_polarisations_eV": 5.3, "polarisation_of_plasmon_and_onset": "along c", "lowest_plasmon_eV": 10.15, "interband_onset_eV": null, "reflectance_percent": {"450 nm": 85, "550 nm": 84, "633 nm": 84, "650 nm": 84}, "permittivity_at_633_nm": {"ε1": -34, "ε2": 22}, "interband_ε2": {"0.5 eV": 126, "0.75 eV": 66, "1 eV": 64, "1.25 eV": 67, "1.5 eV": 54, "2 eV": 20, "3 eV": 5.2, "5 eV": 1.2}, "plasmonic_quality_−ε1/ε2_at_633_nm": 1.5, "colour_CIELAB": {"L*": 94, "a*": 0, "b*": 0, "C*": 0}, "sunlight_absorbed_by_an_opaque_piece_percent": 18, "daylight_through_a_10_nm_film_percent": 16, "width_of_hyperbolic_range_eV": 0.0, "absorption_of_a_small_sphere_in_water_um2_per_um3": {"400 to 700 nm": 6.4, "700 to 1350 nm": 1.9}, "mean_interband_ε2_from_800_to_2500_nm": 70}, "ground_state": {"method": "r²SCAN", "program": "dft", "energy_above_hull_meV_per_atom": 0, "magnetic_order": "none"}, "notes_on_the_results": {"notes": ["The free electrons' plasma energy is 5.51 eV (5.3 across c and 5.9 along c). The plasmon is given for light polarised along c, where the crystal conducts best. With the transitions between bands, the lowest plasmon lies at 10.15 eV, where that polarisation's ε₁ rises through zero and ε₂, with the free electrons' part, is 0.38.", "For light polarised along c, the ε₂ of the transitions between bands is already over 1 at 0.3 eV, the lowest energy that is looked at, so no onset is given. A clear window, in which it stays under 1 just above the plasmon, is looked for only where the plasmon lies under 5 eV.", "The absorption of a small sphere of it in water has no strong, clear peak between 0.5 and 5 eV, but rises to 283 μm² per μm³ by 5 eV. The sphere's plasmon needs ε₁ near −3.5 and a small ε₂.", "From 1.10 eV to 1.26 eV, ε₁ is negative for one polarisation and positive for another. But to count as hyperbolic it has to be larger in size than ε₂ in both, and no such range is 0.05 eV wide. Within that stretch it comes nearest at 1.20 eV, where ε is 5.3 + 64i across c and −65 + 73i along c."]}, "run_times": {"this_property": ["r²SCAN single point with independent-particle optics (9 atoms, 351 k-points, 118 bands, k·p interpolation between the k-points): 48 s on 4 vCPUs (AMD EPYC)."]}}